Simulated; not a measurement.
{"formula": "Ti2Ag", "space_group": "I4/mmm", "property": "relaxed structure and ground state", "method": {"name": "optB88-vdW", "program": "VASP 6.6.1", "in_general": "The crystal is relaxed with density functional theory in VASP, a plane-wave PAW code, using optB88-vdW, a nonlocal van der Waals functional, with spin. DFT starts from a learned potential's guess (PET-MAD or PET-OMat) where that lies near the starting structure, and from the starting structure too where the guess goes far. A few collinear magnetic orders are tried wherever a moment survives, and the relaxation keeps the starting symmetry unless such an order lowers it. All this is at 0 K, for perfectly ordered crystals, without zero-point energy, spin–orbit coupling or a Hubbard U. VASP gives the energies, forces and stresses, and our own optimiser moves the atoms and the cell, with the stress corrected for the finite cutoff."}, "structure": {"cell": {"a": 2.924, "c": 12.016}, "sites": [["Ti", "4e", 0, 0, 0.3274], ["Ag", "2a", 0, 0, 0]], "relaxed_in": "optB88-vdW", "starting_structure": "a calculated one from the Materials Project", "before_relaxation": {"space_group": "I4/mmm", "cell": {"a": 2.945, "c": 11.824}, "sites": [["Ti", "4e", 0, 0, 0.3285], ["Ag", "2a", 0, 0, 0]]}}, "values": {"volume_Å3_per_atom": 17.12, "density_g_per_cm3": 6.58, "formation_energy_eV_per_atom": -0.077, "band_gap_eV": 0.0, "magnetic_order": "none"}, "notes_on_the_results": {"notes": ["Relaxed Ti₂Ag: space group I4/mmm, 3 atoms in the primitive cell, 17.12 Å³ per atom, 6.58 g/cm³", "Neighbours: Ti has 8 Ti (4 at 2.78 and 4 at 2.92 Å) and 4 Ag at 2.93 Å [cuboctahedron]. Ag has 4 Ag at 2.92 Å and 8 Ti at 2.93 Å [cuboctahedron].", "Formation energy: −0.077 eV per atom, from hcp Ti (space group P6_3/mmc) and fcc Ag (space group Fm-3m).", "Magnetism: no moments. No lower state came from starting with parallel or opposed spins.", "Band gap (optB88-vdW): none, so it is a metal. The density of states at the Fermi level, averaged over about 0.1 eV, is 0.76 per eV per atom."]}, "run_times": {"this_calculation": ["VASP, optB88-vdW single point, 8 runs (light settings): from 25 s (3 atoms, 100 k-points, spin-polarised) to 1.9 min (6 atoms, 256 k-points, spin-polarised) on 16 vCPUs, summing to 9.0 min.", "The learned potential PET-OMat, finite-difference Hessian to precondition DFT's relaxation, 2 runs (3 atoms): 11 to 13 s each on 4 vCPUs (Intel Xeon).", "VASP, optB88-vdW relaxation, 2 runs (3 atoms, 4 steps): 96 s (400 k-points) and 4.3 min (2,352 k-points) on 16 vCPUs (AMD EPYC).", "VASP, optB88-vdW single point with band energies (3 atoms, 1,125 k-points, bands at 184 k-points): 80 s on 16 vCPUs (AMD EPYC).", "Together these used 4.3 vCPU-hours."]}}